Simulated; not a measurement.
{"formula": "Sr8PdAg2", "space_group": "C2/m", "property": "orbital make-up of the electronic states", "method": {"name": "r²SCAN, with Löwdin's projections of the states", "program": "our DFT code", "known_error": "In our tests on 61 crystals, our DFT code and VASP agreed within 0.05 eV on a centre and 1 point on a share nine times in ten, but another choice of orbitals often changes a share by 10 to 60% of itself, and typically moves a centre by 0.1 eV, or by 0.3 for an early metal's d and 0.7 for a metal's p."}, "notes": ["Our DFT code projects the states on free atoms' orbitals, made orthogonal by Löwdin's method, and our own script averages over energy, so counts and shares are approximate.", "A shell's centre is the mean energy of the middle 80% of its filled states, over all its element's atoms, and its marks are the means around their 10% and 90% points. Its count includes its share of the bonds, so a formally empty shell has one too.", "Energies are from the Fermi level, and states are counted down to −12 eV. A shell may have gaps between its marks, so its centre is a mean and needn't be a level. Weight in a distant band can pull a mark far out, and the centre too.", "Densities of states are of both spins, and are converged to about 5%, except beside narrow peaks and in dips. Those at the Fermi level are averaged over about 0.1 eV, so beside a steep edge they take in its tail.", "The rest of the states lies in shells that aren't named, such as most elements' outer s, or in no orbital, as between the atoms. Most metals' empty p shells aren't projected on, so their neighbours' counts and shares take in part of that weight.", "The empty d shell of Sr is projected on for the shares, and not for the counts.", "The d shell of Sr is wide enough to take in part of the neighbours' states, so its weight at the Fermi level can be too high."], "values": {"filled_shells": {"Pd 4d": {"electrons_per_atom": 9.7, "centre_eV": -3.13, "lower_mark_eV": -3.2, "upper_mark_eV": -3.0}, "Ag 4d": {"electrons_per_atom": 9.9, "centre_eV": -5.09, "lower_mark_eV": -5.2, "upper_mark_eV": -5.0}}, "states_at_the_fermi_level_per_eV_per_atom": 0.72, "mean_states_per_eV_per_atom_in_ranges_from_the_fermi_level": {"−1.5 to 0 eV": 0.6, "−0.3 to 0 eV": 0.61, "0 to 0.3 eV": 0.86, "0 to 1.5 eV": 1.2}, "shares_at_the_fermi_level_percent": {"Sr 4d": 69, "Pd 4d": 1, "Ag 4d": 1, "the rest": 30}, "states_at_the_fermi_level_per_eV_per_atom_of_its_element": {"Sr 4d": 0.69, "Pd 4d": 0.046, "Ag 4d": 0.022}}, "structure": {"cell": {"a": 13.717, "b": 9.835, "c": 7.486, "beta": 107.91}, "sites": [["Sr", "4i", 0.1316, 0, 0.7479], ["Sr", "4i", 0.4189, 0, 0.2225], ["Sr", "8j", 0.144, 0.2049, 0.246], ["Pd", "2a", 0, 0, 0], ["Ag", "4i", 0.3167, 0, 0.5596]], "relaxed_in": "r²SCAN", "starting_structure": "a calculated one from the Alexandria database"}, "ground_state": {"method": "r²SCAN", "program": "our DFT code", "energy_above_hull_meV_per_atom": 34, "magnetic_order": "none"}, "notes_on_the_results": {"notes": ["Within 1.5 eV of the Fermi level the density of states, per eV and atom and averaged over about 0.1 eV, is highest (1.53) at +0.95 eV. Within 1.5 eV of the Fermi level it is lowest (0.49) at −0.30 eV."]}, "run_times": {"this_property": ["Our DFT code, r²SCAN single point with density of states, 2 runs (11 atoms, 5×5×5 k-mesh, 9×9×9 k-mesh for the density of states): 58 to 59 s each on 16 vCPUs (AMD EPYC).", "Of these, the runs added for the analysis of the shells (methods run: r²SCAN) used 16 vCPU-minutes.", "Of these, the runs added for the analysis of the Fermi level (methods run: r²SCAN) used 15 vCPU-minutes.", "A calculation may also rest on runs that weren't added for it."]}}